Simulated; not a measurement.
{"material": "Fm-3m AcH₂(111) on Fd-3m PrMg₂(111)", "family": "joints between two conductors", "design": {"substrate": "PrMg2", "film": "AcH2", "fit": 1}, "method": "One abrupt interface between two stoichiometric slabs in vacuum, at 0 K, with the film strained to the substrate. Indices are on the axes of each space group's standard setting. Each crystal was relaxed beforehand in r²SCAN+rVV10 in VASP. The learned potential PET-MAD ranked its faces and endings, and with D3 chose the arrangement, and but for magnetic metals and some other magnets set the film's thinning and inner displacements and each slab's far face, which DFT holds as they are. r²SCAN+rVV10 in our DFT code (PAW, 480 eV, dipole correction) relaxed up to 6 Å on each side of the interface, and the same atoms of each slab alone, for up to three pairs of endings. The values are those of the pair with the highest work of separation less the cost of its two cuts, which is the potential's less what the bare slabs gain in DFT.", "check_against_measurements": {"summary": "The works were compared with published values for 30 pairs. The 6 pairs of solid elements, whose values rest on estimated surface energies, were 0.27 J/m² off (root mean square), but the 24 of a metal on a carbide, nitride or boride, mostly measured as liquid drops and then raised by 28% (the median by which the solid metals' calculated surface energies exceed their liquids' measured surface tensions), were 1.3 J/m² too high on average, and their differences hardly beat predicting none (1.15 against 1.26 J/m²). The work functions of 41 faces, nearly all of elements, were 0.31 eV off, and 0.11 eV too low on average. Works between other compounds, and the distance, are unchecked. About a fifth of the library was added after this comparison: most of its magnets, ordered alloys and semimetals, every crystal of over 24 atoms, and those with Pr, Nd or a noble gas.", "properties": {"work of separation": {"bar": "missed, with an error in a change of 1.18 J/m², against a bar of 0.45 and 1.44 for predicting no change", "least_change_taken_as_resolved": "1.45 J/m²"}, "contact potential": {"bar": "missed, with an error in a change of 0.41 eV, against a bar of 0.30 and 0.82 for predicting no change", "least_change_taken_as_resolved": "0.45 eV"}}}, "warnings": ["The 4f electrons of Pr are held in the core, as for a trivalent atom, by pslibrary's PAW files with an added f projector that was set by agreement with VASP.", "Nothing tests how far the two crystals would react in time, or whether this interface could be grown. Other faces, endings or oxygen contents can give very different values."], "substrate": {"formula": "PrMg2", "space_group": "Fd-3m", "lattice_lengths_A": [8.689, 8.689, 8.689], "face": "(111)", "cells_in_the_ending": 1, "outer_planes_before_relaxing": "Pr, Mg at 0.6 Å, Pr at 1.3 Å", "on_the_relaxed_bare_face": "each element's outermost atom lies at a depth of 0.0 Å for Pr and 0.3 Å for Mg", "bare_work_function_eV": 3.24}, "film": {"formula": "AcH2", "space_group": "Fm-3m", "lattice_lengths_A": [5.901, 5.901, 5.901], "face": "(111)", "cells_in_the_ending": 1, "outer_planes_before_relaxing": "H, Ac at 0.9 Å, H at 1.7 Å", "on_the_relaxed_bare_face": "each element's outermost atom lies at a depth of 0.0 Å for H and 1.0 Å for Ac", "note": "The lattice lengths are the unstrained crystal's, and the bare levels the strained film's.", "bare_work_function_eV": 2.4}, "fit": "9 cells of AcH₂(111) on 4 of PrMg₂(111), with [1-10] along [10-1], in 130.8 Å² and 180 atoms; the film is strained by −1.8% and −1.8% in the plane and +1.3% along its normal", "values": {"work_of_separation_J_per_m2": 1.12, "shortest_distance_across_A": 2.18, "contact_potential_eV": -0.84}, "standard_errors": {"work_of_separation_J_per_m2": 0.01, "contact_potential_eV": 0.31, "shortest_distance_across_A": 0.03}, "definitions": {"work_of_separation_J_per_m2": "The energy to part the interface into two relaxed slabs, with the film still strained.", "shortest_distance_across_A": "The shortest distance between an atom of the substrate and one of the film.", "contact_potential_eV": "The film's work function less the substrate's, on the bare faces that join.", "standard_errors": "Rough allowances for tied endings, a field in a slab, charge in r²SCAN's bands or a semimetal's gap on the k-mesh. They aren't statistical, and leave out the method's own error."}, "search": ["the learned potential PET-MAD, with D3's dispersion, relaxed 32 placings of 2 pairs of endings, and has a work of separation of 1.25 J/m² for this one", "PrMg₂ ends, before relaxing and in one cell of its face, in Pr, Mg at 0.6 Å, Pr at 1.3 Å", "AcH₂ ends, before relaxing and in one cell of its face, in H, Ac at 0.9 Å, H at 1.7 Å", "the potential has no spin, and was given La in place of Pr"], "other_endings": ["in the same DFT with PrMg₂ ending in Mg₃, Pr at 1.9 Å, Mg at 2.5 Å, which ranks 0.03 J/m² behind: contact potential −1.46 eV and work of separation 1.09 J/m², with a bare work function of 3.86 eV for PrMg₂ and H–Mg nearest across (its joined cell's furthest atom, of H, moved 0.70 Å)", "another pair of endings ties with the first, in this ranking or in the potential's alone, so its values could have come first"], "bonding": "shortest distance across 2.18 Å (H–Mg, the film's atom first); contacts within 1.17 times their covalent radii and 0.7 Å of both atoms' shortest: H–Pr 7.6 per nm² at 2.34–2.73 Å, Ac–Mg 2.3 per nm² at 3.39–3.56 Å, Ac–Pr 0.8 per nm² at 3.98 Å", "structure": {"cell_A": [[12.288, 0.0, 0.0], [-6.144, 10.642, 0.0], [0.0, 0.0, 40.32]], "symbols": "Mg Mg Mg Pr Mg Pr Mg Mg Mg Pr Mg Pr Mg Mg Mg Pr Mg Pr Mg Mg Mg Pr Mg Pr Mg Mg Mg Pr Mg Pr Mg Mg Mg Pr Mg Pr Mg Mg Mg Pr Mg Pr Mg Mg Mg Pr Mg Pr Mg Mg Mg Pr Mg Pr Mg Mg Mg Pr Mg Pr Mg Mg Mg Pr Mg Pr Mg Mg Mg Pr Mg Pr H Ac H H Ac H H Ac H H Ac H H Ac H H Ac H H Ac H H Ac H H Ac H H Ac H H Ac H H Ac H H Ac H H Ac H H Ac H H Ac H H Ac H H Ac H H Ac H H Ac H H Ac H H Ac H H Ac H H Ac H H Ac H H Ac H H Ac H H Ac H H Ac H H Ac H H Ac H H Ac H H Ac H H Ac H H Ac H H Ac H", "substrate_atoms": 72, "positions_from_the_learned_potential_A": [[4.59, 0.88, 6.82], [1.53, 0.89, 6.82], [3.06, 3.53, 6.82], [-0.01, 3.54, 8.63], [3.07, 1.77, 9.29], [12.28, 0.0, 9.83], [1.54, 2.66, 11.78], [-1.54, 2.66, 11.78], [3.07, 0.0, 11.78], [-0.0, 0.0, 13.66], [-0.0, 3.55, 14.28], [3.08, 1.78, 14.91], [-1.58, 4.41, 16.83], [1.58, 4.42, 16.76], [0.02, 1.78, 16.77], [3.02, 1.73, 19.15], [3.06, 5.46, 19.33], [0.16, 3.57, 19.69], [1.51, 6.2, 6.82], [-1.54, 6.21, 6.82], [-0.01, 8.85, 6.82], [-3.09, 8.86, 8.63], [-0.01, 7.09, 9.29], [9.21, 5.32, 9.83], [-1.54, 7.98, 11.78], [7.68, 7.98, 11.78], [-0.0, 5.32, 11.78], [-3.07, 5.32, 13.66], [-3.07, 8.87, 14.28], [-0.02, 7.09, 15.0], [-4.6, 9.77, 16.78], [-1.53, 9.8, 16.76], [-3.12, 7.07, 16.83], [-0.04, 7.07, 18.48], [0.11, 10.56, 19.33], [-2.99, 9.03, 19.69], [10.73, 0.88, 6.82], [7.67, 0.89, 6.82], [9.2, 3.53, 6.82], [6.13, 3.54, 8.63], [9.21, 1.77, 9.29], [6.14, 0.0, 9.83], [7.68, 2.66, 11.78], [4.61, 2.66, 11.78], [9.22, 0.0, 11.78], [6.14, 0.0, 13.66], [6.14, 3.55, 14.28], [9.21, 1.8, 14.94], [4.61, 4.44, 16.8], [7.67, 4.43, 16.92], [6.15, 1.77, 16.8], [9.37, 1.85, 18.96], [9.14, 5.29, 19.8], [5.83, 3.37, 19.72], [7.66, 6.2, 6.82], [4.6, 6.21, 6.82], [6.13, 8.85, 6.82], [3.06, 8.86, 8.63], [6.14, 7.09, 9.29], [3.07, 5.32, 9.83], [4.61, 7.98, 11.78], [1.54, 7.98, 11.78], [6.14, 5.32, 11.78], [3.07, 5.32, 13.66], [3.07, 8.87, 14.28], [6.16, 7.08, 14.94], [1.52, 9.81, 16.69], [4.65, 9.78, 16.69], [3.11, 7.05, 16.68], [6.28, 7.19, 18.96], [6.07, 10.6, 19.21], [2.99, 8.83, 19.47], [-1.28, 6.37, 33.5], [-3.33, 7.55, 32.71], [8.95, 5.18, 31.87], [-3.32, 7.55, 30.24], [8.96, 5.18, 29.34], [-1.28, 6.36, 28.48], [8.96, 5.18, 26.82], [-1.27, 6.37, 25.97], [-3.33, 7.55, 25.16], [-1.25, 6.39, 23.45], [-3.34, 7.51, 22.68], [8.97, 5.19, 21.99], [2.81, 6.37, 33.5], [0.77, 7.55, 32.71], [0.76, 5.18, 31.87], [0.77, 7.55, 30.24], [0.77, 5.18, 29.34], [2.82, 6.36, 28.48], [0.77, 5.18, 26.82], [2.82, 6.37, 25.93], [0.78, 7.55, 25.0], [2.81, 6.39, 23.36], [0.72, 7.52, 22.37], [0.7, 5.05, 21.65], [6.91, 6.37, 33.5], [4.86, 7.55, 32.71], [4.86, 5.18, 31.87], [4.87, 7.55, 30.24], [4.87, 5.18, 29.34], [6.91, 6.36, 28.48], [4.86, 5.18, 26.82], [6.9, 6.38, 25.99], [4.84, 7.56, 25.05], [6.88, 6.4, 23.48], [4.89, 7.53, 22.53], [5.05, 5.06, 21.54], [0.77, 2.82, 33.5], [-1.28, 4.0, 32.71], [11.0, 1.64, 31.87], [-1.28, 4.0, 30.24], [11.01, 1.63, 29.34], [0.77, 2.82, 28.48], [11.01, 1.63, 26.82], [0.77, 2.81, 25.95], [-1.28, 4.0, 25.16], [0.8, 2.78, 23.42], [-1.32, 4.01, 22.68], [10.94, 1.94, 21.18], [4.86, 2.82, 33.5], [2.81, 4.0, 32.71], [2.81, 1.64, 31.87], [2.82, 4.0, 30.24], [2.82, 1.63, 29.34], [4.86, 2.82, 28.48], [2.82, 1.63, 26.82], [4.86, 2.81, 25.97], [2.82, 4.0, 25.1], [4.88, 2.83, 23.47], [2.86, 3.98, 22.55], [2.84, 1.65, 21.59], [8.96, 2.82, 33.5], [6.91, 4.0, 32.71], [6.9, 1.64, 31.87], [6.92, 4.0, 30.24], [6.92, 1.63, 29.34], [8.96, 2.82, 28.48], [6.91, 1.63, 26.82], [8.97, 2.79, 25.99], [6.91, 4.0, 25.2], [8.97, 2.78, 23.48], [6.98, 4.04, 22.76], [6.9, 1.87, 21.54], [-3.33, 9.92, 33.5], [0.77, 0.46, 32.71], [6.9, 8.73, 31.87], [0.77, 0.46, 30.24], [6.92, 8.73, 29.34], [-3.33, 9.91, 28.48], [6.91, 8.73, 26.82], [-3.33, 9.92, 25.95], [0.77, 0.45, 25.04], [-3.34, 9.95, 23.42], [0.81, 0.47, 22.48], [7.14, 8.53, 21.18], [0.77, 9.92, 33.5], [4.86, 0.46, 32.71], [-1.29, 8.73, 31.87], [4.87, 0.46, 30.24], [-1.28, 8.73, 29.34], [0.77, 9.91, 28.48], [-1.28, 8.73, 26.82], [0.77, 9.91, 25.93], [4.86, 0.45, 25.1], [0.79, 9.89, 23.36], [4.87, 0.5, 22.56], [-1.43, 8.74, 21.65], [4.86, 9.92, 33.5], [8.96, 0.46, 32.71], [2.81, 8.73, 31.87], [8.96, 0.46, 30.24], [2.82, 8.73, 29.34], [4.86, 9.91, 28.48], [2.82, 8.73, 26.82], [4.87, 9.91, 25.93], [8.96, 0.43, 25.05], [4.88, 9.92, 23.36], [8.96, 0.48, 22.53], [2.83, 8.74, 21.82]], "relaxed_positions_A": [[4.59, 0.88, 6.82], [1.53, 0.89, 6.82], [3.06, 3.53, 6.82], [-0.01, 3.54, 8.63], [3.07, 1.77, 9.29], [12.28, 0.0, 9.83], [1.54, 2.66, 11.78], [-1.54, 2.66, 11.78], [3.07, 0.0, 11.78], [0.0, 0.0, 13.66], [0.0, 3.55, 14.28], [3.07, 1.77, 14.86], [-1.59, 4.42, 16.83], [1.55, 4.43, 16.77], [0.01, 1.79, 16.79], [3.0, 1.75, 19.16], [3.05, 5.49, 19.33], [0.13, 3.61, 19.69], [1.51, 6.2, 6.82], [-1.54, 6.21, 6.82], [-0.01, 8.85, 6.82], [-3.09, 8.86, 8.63], [-0.01, 7.09, 9.29], [9.21, 5.32, 9.83], [-1.54, 7.98, 11.78], [7.68, 7.98, 11.78], [0.0, 5.32, 11.78], [-3.07, 5.32, 13.66], [-3.07, 8.87, 14.28], [-0.0, 7.09, 14.9], [-4.6, 9.78, 16.77], [-1.55, 9.79, 16.77], [-3.12, 7.08, 16.84], [-0.18, 7.02, 18.63], [0.12, 10.59, 19.34], [-3.0, 9.0, 19.69], [10.73, 0.88, 6.82], [7.67, 0.89, 6.82], [9.2, 3.53, 6.82], [6.13, 3.54, 8.63], [9.21, 1.77, 9.29], [6.14, 0.0, 9.83], [7.68, 2.66, 11.78], [4.61, 2.66, 11.78], [9.22, 0.0, 11.78], [6.14, 0.0, 13.66], [6.14, 3.55, 14.28], [9.21, 1.77, 14.97], [4.59, 4.43, 16.81], [7.67, 4.44, 16.94], [6.12, 1.78, 16.83], [9.36, 1.88, 18.99], [9.15, 5.31, 19.84], [5.92, 3.46, 19.75], [7.66, 6.2, 6.82], [4.6, 6.21, 6.82], [6.13, 8.85, 6.82], [3.06, 8.86, 8.63], [6.14, 7.09, 9.29], [3.07, 5.32, 9.83], [4.61, 7.98, 11.78], [1.54, 7.98, 11.78], [6.14, 5.32, 11.78], [3.07, 5.32, 13.66], [3.07, 8.87, 14.28], [6.14, 7.1, 14.96], [1.49, 9.78, 16.7], [4.62, 9.77, 16.71], [3.06, 7.06, 16.7], [6.29, 7.19, 18.98], [6.06, 10.62, 19.2], [2.98, 8.85, 19.52], [-1.28, 6.37, 33.6], [-3.33, 7.55, 32.81], [8.95, 5.18, 31.97], [-3.33, 7.55, 30.34], [8.96, 5.18, 29.44], [-1.28, 6.36, 28.58], [8.96, 5.18, 26.92], [-1.28, 6.37, 26.06], [-3.33, 7.55, 25.23], [-1.26, 6.38, 23.54], [-3.34, 7.51, 22.77], [9.0, 5.21, 22.01], [2.81, 6.37, 33.6], [0.77, 7.55, 32.81], [0.76, 5.18, 31.97], [0.77, 7.55, 30.34], [0.77, 5.18, 29.44], [2.81, 6.36, 28.58], [0.77, 5.18, 26.92], [2.81, 6.36, 25.99], [0.77, 7.55, 25.04], [2.8, 6.4, 23.42], [0.71, 7.52, 22.48], [0.68, 4.98, 21.71], [6.91, 6.37, 33.6], [4.86, 7.55, 32.81], [4.85, 5.18, 31.97], [4.87, 7.55, 30.34], [4.87, 5.18, 29.44], [6.91, 6.36, 28.58], [4.86, 5.18, 26.92], [6.9, 6.38, 26.08], [4.85, 7.55, 25.08], [6.87, 6.41, 23.57], [4.89, 7.5, 22.55], [5.04, 5.0, 21.64], [0.77, 2.82, 33.6], [-1.28, 4.0, 32.81], [11.0, 1.64, 31.97], [-1.28, 4.0, 30.34], [11.01, 1.63, 29.44], [0.77, 2.82, 28.58], [11.01, 1.63, 26.92], [0.78, 2.8, 26.02], [-1.28, 4.0, 25.24], [0.8, 2.75, 23.45], [-1.33, 4.01, 22.77], [10.86, 1.95, 21.19], [4.86, 2.82, 33.6], [2.81, 4.0, 32.81], [2.81, 1.64, 31.97], [2.82, 4.0, 30.34], [2.82, 1.63, 29.44], [4.86, 2.82, 28.58], [2.82, 1.63, 26.92], [4.85, 2.82, 26.05], [2.81, 3.99, 25.12], [4.87, 2.82, 23.52], [2.85, 4.0, 22.56], [2.83, 1.65, 21.56], [8.96, 2.82, 33.6], [6.91, 4.0, 32.81], [6.9, 1.64, 31.97], [6.91, 4.0, 30.34], [6.91, 1.63, 29.44], [8.96, 2.82, 28.58], [6.91, 1.63, 26.92], [8.96, 2.81, 26.07], [6.92, 4.01, 25.27], [8.97, 2.77, 23.58], [7.0, 4.05, 22.83], [6.84, 1.89, 21.63], [-3.33, 9.92, 33.6], [0.77, 0.46, 32.81], [6.9, 8.73, 31.97], [0.77, 0.46, 30.34], [6.91, 8.73, 29.44], [-3.33, 9.91, 28.58], [6.91, 8.73, 26.92], [-3.34, 9.93, 26.02], [0.77, 0.46, 25.05], [-3.37, 9.98, 23.45], [0.75, 0.45, 22.46], [7.11, 8.46, 21.18], [0.77, 9.92, 33.6], [4.86, 0.46, 32.81], [-1.29, 8.73, 31.97], [4.87, 0.46, 30.34], [-1.28, 8.73, 29.44], [0.77, 9.91, 28.58], [-1.28, 8.73, 26.92], [0.75, 9.91, 25.99], [4.85, 0.46, 25.12], [0.78, 9.88, 23.42], [4.88, 0.49, 22.56], [-1.5, 8.76, 21.7], [4.86, 9.92, 33.6], [8.96, 0.46, 32.81], [2.81, 8.73, 31.97], [8.96, 0.46, 30.34], [2.82, 8.73, 29.44], [4.86, 9.91, 28.58], [2.82, 8.73, 26.92], [4.87, 9.92, 25.96], [8.95, 0.44, 25.09], [4.84, 9.9, 23.39], [8.93, 0.51, 22.55], [2.82, 8.74, 21.85]], "largest_force_eV_per_A": 0.027}, "run_times": ["structure search with the learned potential PET-MAD and D3 (180 atoms): 253 s on 16 vCPUs (AMD EPYC).", "r²SCAN+rVV10 relaxation of a slab in our DFT code, 2 runs (180 atoms): 1,057 to 1,451 s each on 60 vCPUs (AMD EPYC, Intel Xeon).", "r²SCAN+rVV10 single point of a slab in our DFT code, 2 runs (180 atoms): 845 to 864 s each on 60 vCPUs (Intel Xeon).", "r²SCAN+rVV10 relaxation of a slab in our DFT code, 2 runs (72 atoms): 76 to 89 s each on 16 vCPUs (AMD EPYC).", "r²SCAN+rVV10 single point of a slab in our DFT code, 2 runs (72 atoms): 200 to 217 s each on 16 vCPUs (Intel Xeon).", "r²SCAN+rVV10 relaxation of a slab in our DFT code (108 atoms): 365 s on 16 vCPUs (AMD EPYC).", "r²SCAN+rVV10 single point of a slab in our DFT code (108 atoms): 634 s on 16 vCPUs (Intel Xeon).", "a step, with no result as it stopped with an error, 8 runs: 3 to 5 s each on 16 vCPUs (AMD EPYC, Intel Xeon)."]}